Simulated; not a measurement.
{"formula": "HfTaCr4", "space_group": "F-43m", "property": "Bader charges", "method": {"name": "r²SCAN, with Bader's analysis of the density", "program": "our DFT code", "known_error": "In our tests on over 100 crystals, our DFT code's and VASP's mean charges of an element differed by 0.01 e in the median, and by about 0.3 e at most, in perchlorates, where our DFT code's match a calculation with all the electrons."}, "notes": ["A Bader charge is not an oxidation state: in a salt it's usually smaller, and in an alloy it also counts how the atoms share the space.", "Our own script averages the atoms' charges, and gives any maximum of the density on a bond between two like atoms of a non-metal or metalloid to those atoms.", "Electrons between the atoms, as in an electride, count as an atom's unless the density has a maximum there.", "The values leave out spin–orbit coupling.", "The remaining notes are on the crystal's structure and ground state.", "r²SCAN puts the magnetic metals Cr, Fe and Co too low in energy beside many of their compounds, so one that has been made can seem unstable, most of all where that element is among its competing phases."], "structure": {"cell": {"a": 6.97}, "sites": [["Hf", "4a", 0, 0, 0], ["Ta", "4c", 0.25, 0.25, 0.25], ["Cr", "16e", 0.6248, 0.6248, 0.6248]], "relaxed_in": "r²SCAN", "starting_structure": "a calculated one, made by putting other elements into a structure from the Materials Project or the Crystallography Open Database and relaxing it with the learned potential PET-OMat"}, "values": {"mean_charges_e": {"Hf": 1.36, "Ta": 0.54, "Cr": -0.47}, "mean_basin_volumes_Å3": {"Hf": 13.3, "Ta": 16.5, "Cr": 13.7}}, "ground_state": {"method": "r²SCAN", "program": "our DFT code", "energy_above_hull_meV_per_atom": 66, "magnetic_order": "none"}, "run_times": {"this_property": ["Our DFT code, r²SCAN single point with Bader charges (6 atoms, 1,024 k-points): 28 s on 4 vCPUs (AMD EPYC)."]}}